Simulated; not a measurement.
{"material": "amorphous Si₇₄B₂₆ oxide", "nominal_atomic_percent": {"B": 9.06, "O": 65.16, "Si": 25.78}, "how_its_cells_were_made": "The learned potential PET-MAD-S 1.6 cooled 6 melts of about 100 atoms (starting temperature 4500 K) at 120 K/ps, with its pressure corrected to DFT's, to 45% of their starting temperature, and then to 300 K in a few ps. VASP, in r²SCAN+rVV10 without spin, then relaxed each glass's atoms and volume at 0 K. Springs kept the hot anions from pairing. So fast a quench leaves more disorder than a real glass has, and the composition may really crystallise or unmix.", "cell": "Number 6 of 6. One cell's values scatter about the glass's.", "atoms_in_the_cell": {"B": 8, "O": 64, "Si": 26}, "structure": {"method": "A learned potential's quench, last relaxed in r²SCAN+rVV10 by our DFT code.", "cubic_cell_side_angstrom": 11.371, "positions_angstrom": {"B": [[10.66, 3.98, 5.72], [5.28, 1.25, 1.72], [3.6, 3.8, 6.68], [9.86, 10.7, 9.15], [0.11, 9.07, 2.07], [6.69, 9.4, 5.51], [1.61, 0.93, 3.25], [4.05, 1.47, 6.02]], "O": [[7.73, 2.55, 10.4], [10.55, 9.86, 9.98], [9.72, 7.55, 4.08], [7.14, 6.37, 7.22], [0.42, 0.47, 11.11], [5.14, 0.81, 5.56], [4.69, 6.1, 1.28], [0.6, 7.58, 5.31], [0.01, 3.78, 6.88], [10.19, 10.74, 5.36], [7.35, 8.22, 5.31], [3.37, 4.0, 1.63], [9.93, 10.42, 7.82], [3.47, 9.71, 7.53], [5.81, 3.85, 0.48], [9.49, 7.02, 6.47], [5.69, 0.98, 3.0], [11.22, 1.18, 7.06], [0.68, 0.69, 4.2], [9.22, 0.45, 9.65], [9.49, 10.63, 0.83], [3.97, 1.52, 1.39], [4.87, 5.68, 3.99], [3.45, 3.56, 8.02], [5.18, 2.56, 9.74], [5.57, 4.94, 8.6], [7.71, 9.24, 10.78], [7.94, 5.64, 4.78], [6.88, 5.38, 2.43], [1.09, 10.33, 6.7], [3.45, 5.06, 6.19], [5.89, 7.82, 2.8], [9.63, 1.02, 3.38], [0.56, 9.58, 0.89], [7.56, 1.58, 4.82], [3.96, 2.82, 5.81], [10.94, 9.94, 3.01], [6.78, 10.42, 4.58], [3.76, 4.69, 10.47], [0.75, 2.4, 9.17], [4.83, 7.43, 7.79], [10.75, 5.19, 5.07], [5.93, 9.59, 6.62], [8.42, 3.44, 3.21], [11.29, 7.71, 2.11], [1.85, 2.2, 2.84], [6.99, 10.02, 1.8], [4.39, 9.86, 2.55], [6.48, 7.13, 9.76], [10.3, 2.51, 11.01], [9.6, 2.75, 8.51], [6.18, 1.28, 0.67], [9.42, 5.71, 2.4], [5.33, 8.68, 0.33], [1.7, 2.6, 0.25], [8.79, 8.17, 1.59], [3.32, 7.52, 5.28], [3.02, 0.81, 6.63], [2.19, 5.96, 3.9], [9.88, 2.94, 5.27], [5.55, 9.52, 9.2], [3.16, 10.25, 4.95], [2.28, 11.25, 2.68], [2.06, 8.67, 3.25]], "Si": [[2.67, 10.6, 6.46], [9.16, 2.06, 9.91], [10.93, 10.51, 0.04], [6.01, 6.46, 8.35], [1.92, 7.51, 4.39], [6.23, 2.53, 11.0], [4.4, 4.67, 0.59], [11.1, 2.54, 7.9], [7.95, 6.84, 5.92], [2.71, 2.54, 1.51], [0.47, 2.04, 10.74], [8.89, 2.24, 4.17], [10.55, 6.8, 5.27], [10.66, 11.25, 3.92], [9.78, 7.28, 2.5], [4.46, 3.93, 9.21], [5.57, 6.25, 2.64], [6.26, 8.64, 10.36], [3.55, 5.93, 4.86], [5.64, 9.11, 1.87], [4.92, 9.06, 7.76], [6.31, 0.61, 4.46], [8.2, 5.04, 3.27], [3.01, 10.0, 3.37], [10.98, 11.0, 6.75], [8.27, 9.56, 0.91]]}}, "density": {"method": "The volume that VASP's r²SCAN+rVV10 gave after the learned potential's quench.", "known_error": "It was 4% from the measured density (root mean square) in 45 oxide glasses and dense films.", "caution": "Some of these results are doubtful; see the notes after them.", "g_per_cm3": 2.08, "notes_on_the_results": {"caution": ["In this cell, 9.6% of the volume lies over 2.2 Å from any atom, where another cell of this glass has 4%. Such holes can put the density, the conductivity and the dielectric constants far under a dense film's."]}}, "thermal_conductivity": {"method": "Calculated by the harmonic theory of Allen and Feldman, in r²SCAN+rVV10 without spin, by our plane-wave PAW DFT code. That relaxed the cell's atoms again at its volume, to 0.003 eV/Å, and found its force constants by perturbation theory, at 500 eV and Γ. They were interpolated to 4×4×4 wavevectors, with the long-ranged forces of the Born charges. A mode's diffusivity sums its couplings to the others by the heat flux, and we gave that sum's delta function a Gaussian's standard deviation of 1.7 meV, which is four spacings of the lower half of the modes. The modes have Bose–Einstein statistics, and the structure is frozen at every temperature. Anharmonicity, the long free paths of sound waves, any electrons' heat and a film's interfaces are left out.", "known_error": "It usually reads low, and it failed its check on films. For about 55 bulk oxide glasses at room temperature, it gave a median 0.8 of the measured value, and 0.65 to 1.1 for eight in ten. About a quarter of those were measured as diffusivities, which we multiplied by our own heat capacities. For 19 oxide and nitride films the median was 0.8 too, but that range was 0.5 to 1.6, and it predicted the changes between one laboratory's films no better than assuming none. In–Zn and In–Ga–Zn oxides read 0.45 to 0.75, and no oxide of Hf or Zr could be checked. Other temperatures are nearly unchecked, and the cold values can be much lower still, as Si₃N₄'s was at 100 K.", "at_300_k_w_per_m_k": 0.808, "along_x_y_and_z_at_300_k_w_per_m_k": [0.799, 0.724, 0.9], "by_temperature_w_per_m_k": {"100 K": 0.406, "150 K": 0.557, "200 K": 0.665, "250 K": 0.745, "300 K": 0.808, "400 K": 0.896, "500 K": 0.953, "600 K": 0.991}}, "dielectric_response": {"method": "Perturbation theory in r²SCAN+rVV10 by our DFT code, on a shifted 2×2×2 mesh, with the ions' part from the harmonic modes at Γ. One soft mode can dominate that part in a cell.", "known_error": "These weren't themselves checked against measurements. In 356 oxide cells both constants were a median 2% above those of a method in VASP, whose static constant erred by about 25% against measured oxides. That one was 1.6 to 1.8 times too high for five of nine films with much La or Zr, and only 0.4 to 0.6 of the four highest measured constants, those of Nb₂O₅, SrTa₂O₆, LaLuO₃ and a bismuth borate.", "electronic_dielectric_constant": 2.09, "static_dielectric_constant": 3.56, "mean_born_charges_e": {"B": 2.24, "O": -1.56, "Si": 3.16}}, "run_times": ["r²SCAN+rVV10 relaxation, perturbation theory with a field and Allen–Feldman sums in our DFT code (98 atoms): 584 s on 16 vCPUs (AMD EPYC)."]}